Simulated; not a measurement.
{"formula": "Cs6NiSi2S8", "space_group": "P-1", "property": "relaxed structure and formation energy", "method": {"name": "r²SCAN+rVV10", "program": "dft"}, "notes": ["A learned potential took the relaxation's first steps, and DFT finished it. No distortion of lower symmetry was looked for, except any that an order of spins or orbitals brings, so the crystal may be unstable against one.", "The hull is built from a list of measured and predicted phases of these elements, in the same method. Most of those were relaxed by a learned potential and then loosely by DFT, which in a few left the potential's cell as it was.", "In our tests the cohesive energies of 22 transition metals missed by 0.4 eV per atom on average, and a compound carries its elements' errors in proportion.", "A label such as Cs1 counts that element's sites, in the structure's order.", "Our list of phases has no other structure of this formula, so none was compared.", "The gap in r²SCAN+rVV10 is typically 20 to 30% too narrow, by our tests."], "values": {"formation_energy_eV_per_atom": -1.292, "energy_above_hull_meV_per_atom": 4, "cohesive_energy_eV_per_atom": 3.87, "band_gap_eV": 1.47, "gap_is_direct": true, "least_direct_gap_eV": 1.47, "density_g_per_cm3": 3.49, "volume_Å3_per_atom": 32.72, "magnetic_order": "none", "dimensions_of_bonding": 3, "is_polar": false, "nearest_neighbours_Å": {"Si–S": 2.1, "Ni–S": 2.22, "Cs–S": 3.32, "Cs–Ni": 3.44}, "neighbours": {"Cs1": "6 S at 3.32 to 3.55 Å", "Cs2": "1 Ni at 3.44 Å and 7 S at 3.56 to 4.04 Å [2 more S at 4.39 to 4.49 Å]", "Cs3": "7 S (6 at 3.43 to 3.78 and 1 at 4.36 Å), 2 Cs at 3.97 and 4.01 Å and 2 Si at 4.09 and 4.27 Å [1 more S at 5.10 Å]", "Ni": "4 S (2 at 2.22 and 2 at 2.24 Å), 2 Si at 3.08 Å and 2 Cs at 3.44 Å [NiS₄ square]", "Si": "4 S at 2.10 to 2.16 Å [SiS₄ tetrahedron, angles 93 to 114°]", "S1 and S3": "1 Si at 2.15 to 2.16 Å, 1 Ni at 2.22 to 2.24 Å (Si–S–Ni 89°) and 4 Cs at 3.43 to 3.80 Å", "S2": "1 Si at 2.11 Å and 7 Cs at 3.38 to 4.36 Å", "S4": "1 Si at 2.10 Å and 5 Cs at 3.32 to 3.62 Å"}, "lowest_mixture_of_other_formulas": [{"formula": "Cs2SiS3", "space_group": "C2/m", "share_of_atoms": 0.471, "formation_energy_eV_per_atom": -1.355, "structure_is_from": "the Materials Project"}, {"formula": "Cs4SiS4", "space_group": "P-43n", "share_of_atoms": 0.353, "formation_energy_eV_per_atom": -1.413, "structure_is_by_analogy": true}, {"formula": "Cs2Ni3S4", "space_group": "Fmmm", "share_of_atoms": 0.176, "formation_energy_eV_per_atom": -0.908, "structure_is_from": "the Materials Project"}], "energy_above_that_mixture_meV_per_atom": 4}, "structure": {"cell": {"a": 7.482, "b": 8.169, "c": 9.521, "alpha": 88.12, "beta": 89.63, "gamma": 73.02}, "sites": [["Cs", "2i", 0.1892, 0.1805, 0.519], ["Cs", "2i", 0.2608, 0.2825, 0.0222], ["Cs", "2i", 0.339, 0.6364, 0.347], ["Ni", "1a", 0, 0, 0], ["Si", "2i", 0.2138, 0.7552, 0.7763], ["S", "2i", 0.0269, 0.0217, 0.23], ["S", "2i", 0.1554, 0.5367, 0.7001], ["S", "2i", 0.2327, 0.7545, 0.0011], ["S", "2i", 0.4467, 0.7993, 0.675]], "relaxed_in": "r²SCAN+rVV10", "before_relaxation": {"source": "a guess, made by putting other elements into another crystal's structure, and relaxing or resizing it with learned potentials", "space_group": "P-1", "cell": {"a": 7.929, "b": 8.319, "c": 9.526, "alpha": 86.89, "beta": 88.2, "gamma": 71.08}, "sites": [["Cs", "2i", 0.1856, 0.1897, 0.5146], ["Cs", "2i", 0.2449, 0.2835, 0.0377], ["Cs", "2i", 0.355, 0.651, 0.3461], ["Ni", "1a", 0, 0, 0], ["Si", "2i", 0.2205, 0.7557, 0.7754], ["S", "2i", 0.0157, 0.0218, 0.2309], ["S", "2i", 0.1698, 0.541, 0.7028], ["S", "2i", 0.2291, 0.7578, 0.0006], ["S", "2i", 0.443, 0.7986, 0.6746]]}}, "notes_on_the_results": {"notes": ["Through its 4 S, Ni shares edges with 2 Si. Through its 4 S, Si shares an edge with 1 Ni. That count leaves out Cs.", "The formation energy is relative to bcc Cs, ferromagnetic fcc Ni, diamond Si and orthorhombic S₈.", "No moments survive from a start with parallel spins.", "The band gap is direct, at Γ. The valence bands are as high at the zone-boundary point k = (0.5, 0.5, 0), to within 0.01 eV. Here k is in the reciprocal axes of the conventional cell."], "on_the_method": {"known_error": "On compounds with a large volume per atom in our tests, it missed measured formation enthalpies by 0.06 eV per atom and volumes by 1.7% on average. Its competing phases and elements may have used any of our builds. Put on one zero, their energies agreed within 0.13 meV per atom in nine of ten, but about one magnetic run in fifty ended in another state."}}, "run_times": {"relaxation_and_ground_state": ["The learned potential PET-OMat, first guess at the structure, which DFT may not use (17 atoms): 13 s on 4 vCPUs (AMD EPYC).", "r²SCAN+rVV10 single point, 2 runs (17 atoms): 12 s (3×3×3 k-mesh, spin-polarised) and 16 s (72 k-points) on 16 vCPUs (AMD EPYC).", "r²SCAN+rVV10 relaxation (17 atoms, 3×3×3 k-mesh, 7 steps): 25 s on 16 vCPUs (AMD EPYC).", "r²SCAN+rVV10 single point with band energies, 2 runs (17 atoms, 3×3×3 k-mesh): 13 s (bands at 36 k-points) and 19 s (bands at 106 k-points) on 16 vCPUs (AMD EPYC).", "Together these used 24 vCPU-minutes."]}}